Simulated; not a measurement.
{"formula": "Hf5Sn3", "space_group": "P6_3/mcm", "property": "relaxed structure and ground state", "method": {"name": "rVV10", "program": "VASP 6.6.1", "in_general": "The crystal is relaxed with density functional theory in VASP, a plane-wave PAW code, using rVV10, a nonlocal van der Waals functional, with spin. DFT starts from a learned potential's guess (PET-MAD or PET-OMat) where that lies near the starting structure, and from the starting structure too where the guess goes far. A few collinear magnetic orders are tried wherever a moment survives, and the relaxation keeps the starting symmetry unless such an order lowers it. All this is at 0 K, for perfectly ordered crystals, without zero-point energy, spin–orbit coupling or a Hubbard U. VASP gives the energies, forces and stresses, and our own optimiser moves the atoms and the cell, with the stress corrected for the finite cutoff."}, "values": {"volume_Å3_per_atom": 22.37, "density_g_per_cm3": 11.58, "formation_energy_eV_per_atom": -0.295, "band_gap_eV": 0.0, "magnetic_order": "none"}, "structure": {"cell": {"a": 8.479, "c": 5.75}, "sites": [["Hf", "4d", "1/3", "2/3", 0], ["Hf", "6g", 0.2423, 0, 0.25], ["Sn", "6g", 0.6061, 0, 0.25]], "relaxed_in": "rVV10", "starting_structure": "a measured one from the Crystallography Open Database", "before_relaxation": {"space_group": "P6_3/mcm", "cell": {"a": 8.376, "c": 5.737}, "sites": [["Hf", "4d", "1/3", "2/3", 0], ["Hf", "6g", 0.24, 0, 0.25], ["Sn", "6g", 0.615, 0, 0.25]]}}, "measured": ["Measured at an unlisted temperature: a = 8.376 Å and c = 5.737 Å (Monatshefte für Chemie 91, 1174, 1960; COD 1523285). The relaxed volume is 2.7% larger. In the measured cell, the relaxed fractional coordinates put every atom within 0.08 Å of its measured place."], "notes_on_the_results": {"notes": ["Relaxed Hf₅Sn₃: space group P6_3/mcm, 16 atoms in the primitive cell, 22.37 Å³ per atom, 11.58 g/cm³", "Neighbours: Hf1 has 8 Hf (2 at 2.87 and 6 at 3.58 Å) and 6 Sn at 2.98 Å. Hf2 has 5 Sn (2 at 2.92, 1 at 3.08 and 2 at 3.15 Å) and 10 Hf (4 at 3.53, 2 at 3.56 and 4 at 3.58 Å). Sn has 9 Hf at 2.92 to 3.15 Å and 2 Sn at 3.39 Å.", "Formation energy: −0.295 eV per atom, from hcp Hf (space group P6_3/mmc) and grey Sn (space group Fd-3m).", "Magnetism: no moments. No lower state came from starting with parallel spins.", "Band gap (rVV10): none, so it is a metal. The density of states at the Fermi level, averaged over about 0.1 eV, is 0.54 per eV per atom."]}, "run_times": {"this_calculation": ["VASP, rVV10 single point, 4 runs (16 atoms): from 1.8 min (96 k-points, light settings) to 9.8 min (96 k-points, spin-polarised, light settings) on 32 vCPUs, summing to 19 min.", "The learned potential PET-OMat, finite-difference Hessian to precondition DFT's relaxation (16 atoms): 11 s on 4 vCPUs (AMD EPYC).", "VASP, rVV10 relaxation (16 atoms, 80 k-points, 3 steps): 8.2 min on 32 vCPUs (AMD EPYC).", "VASP, rVV10 single point with band energies (16 atoms, 175 k-points, bands at 64 k-points): 5.8 min on 32 vCPUs (AMD EPYC).", "Together these used 18 vCPU-hours."]}}